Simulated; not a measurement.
{"formula": "BaSr3Ti4O12", "space_group": "I4mm", "property": "surface energy and band edges", "of": {"face": "(1 0 0)", "terminations": ["Ti4O8, with BaSr3O4 at 1.96 Å beneath it as cut", "BaSr3O4, with Ti4O8 at 1.96 Å beneath it as cut"]}, "method": {"name": "r²SCAN on a slab, with HSE06 for the band edges that are marked so", "program": "dft", "known_error": "In our tests on ten faces, ionisation energies were on average 0.4 eV off in HSE06 and 0.8 in r²SCAN, and up to 1.1 and 1.7 too low (MgO), and seven faces' affinities 0.3 and 0.4 eV off on average, and up to 0.9 and 1.2; the surface energy is untested."}, "notes": ["Those differ slightly, which adds to the error of any difference between the runs, and can by itself fail a check.", "The band edges are the crystal's own, and leave out the face's states in the gap, which either side may hold.", "The slab's two sides differ, so its energy and stress are their means, and any pair of numbers is in the order of the terminations.", "The slab is bare and stoichiometric. A learned potential (PET-OMat) chose its cut and starting positions, from which r²SCAN relaxed it, with its middle held. A reconstruction may have been missed.", "The remaining notes are on the crystal's structure and ground state.", "The gap in r²SCAN is typically 20 to 30% too narrow, by our tests."], "structure": {"cell": {"a": 7.844, "c": 7.927}, "sites": [["Ba", "2a", 0, 0, 0.0004], ["Sr", "2a", 0, 0, 0.4955], ["Sr", "4b", 0, 0.5, 0.4962], ["Ti", "8c", 0.2497, 0.2497, 0.744], ["O", "8c", 0.2472, 0.2472, 0.5089], ["O", "8d", 0.2512, 0, 0.2589], ["O", "8d", 0.2527, 0, 0.7565]], "relaxed_in": "r²SCAN", "starting_structure": "an ordered model of a disordered alloy, made by putting other elements into a structure from the Materials Project or the Crystallography Open Database and relaxing it with the learned potential PET-OMat", "slab": {"atoms": 100, "thickness_A": 19.6, "surface_cell": {"a": 7.84, "b": 7.93, "gamma": 90.0}}}, "values": {"mean_surface_energy_J_per_m2": 1.2, "ionisation_energy_eV": [6.57, 3.53], "electron_affinity_eV": [4.3, 1.27], "ionisation_energy_hse06_eV": [7.2, 4.2], "electron_affinity_hse06_eV": [3.85, 0.86], "filled_surface_states_above_valence_top_eV": 0.93, "mean_tensile_surface_stress_averaged_over_directions_N_per_m": 2.0, "outer_atoms_move_out_from_slab_middle_A": [{"O": -0.02, "Ti": -0.11}, {"O": -0.01, "Ba": 0.02, "Sr": -0.24}]}, "ground_state": {"method": "r²SCAN", "program": "dft", "energy_above_hull_meV_per_atom": 5, "magnetic_order": "none"}, "notes_on_the_results": {"notes": ["The cut breaks 19.3 Sr–O (2.71 to 2.87 Å), 6.4 Ba–O (2.77 to 2.84 Å) and 6.4 Ti–O (1.96 to 1.97 Å) bonds per nm², for the two new faces together.", "Another cut of this face gives 1.29 J/m²."]}, "run_times": {"this_property": ["The learned potential PET-OMat, first guess at the structure, which DFT may not use (20 atoms): 9 s on 4 vCPUs (Intel Xeon).", "The learned potential PET-OMat, screening and relaxations of candidate slabs, 5 runs (at most 128 atoms): from 66 s (1 face) to 5.2 min (13 faces) on 16 vCPUs, summing to 11 min.", "r²SCAN single point, 16 runs: from 22 s (60 atoms, 9 k-points, cell with vacuum) to 2.6 min (60 atoms, 64 k-points, cell with vacuum) on 16 vCPUs (AMD EPYC), summing to 14 min.", "r²SCAN single point, 7 runs: from 12 s (20 atoms, 45 k-points) to 46 s (60 atoms, 4 k-points, cell with vacuum) on 4 vCPUs (AMD EPYC), summing to 3.1 min.", "r²SCAN relaxation in a fixed cell, 6 runs (9 k-points, cell with vacuum): from 40 s (60 atoms, 7 steps) to 1.8 min (100 atoms, 8 steps) on 16 vCPUs (AMD EPYC), summing to 6.5 min.", "r²SCAN single point with band energies, 3 runs (9 k-points, cell with vacuum): from 62 s (60 atoms, bands at 20 k-points) to 2.3 min (100 atoms, bands at 16 k-points) on 16 vCPUs (AMD EPYC), summing to 5.1 min.", "r²SCAN single point with band energies, 2 runs (20 atoms, bands at 1 k-point): 12 s (3×3×3 k-mesh) and 13 s (32 k-points) on 4 vCPUs (AMD EPYC).", "HSE06 single point (20 atoms, 32 k-points): 15 s on 16 vCPUs (AMD EPYC).", "HSE06 single point, 3 runs (4 k-points, cell with vacuum): from 7.0 min (40 atoms) to 16 min (60 atoms) on 16 vCPUs (AMD EPYC), summing to 36 min.", "r²SCAN single point, 2 runs (100 atoms, cell with vacuum): 2.5 min (9 k-points) and 5.3 min (49 k-points) on 16 vCPUs (AMD EPYC).", "Together these used 22 vCPU-hours.", "These runs were for 7 cuts of its faces together."]}}